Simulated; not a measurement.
{"formula": "BaCu8As4", "space_group": "I4/m", "property": "orbital make-up of the electronic states", "method": {"name": "r²SCAN, with Löwdin's projections of the states", "program": "our DFT code", "known_error": "In our tests on 61 crystals, our DFT code and VASP agreed within 0.05 eV on a centre and 1 point on a share nine times in ten, but another choice of orbitals often changes a share by 10 to 60% of itself, and typically moves a centre by 0.1 eV, or by 0.3 for an early metal's d and 0.7 for a metal's p."}, "notes": ["Our DFT code projects the states on free atoms' orbitals, made orthogonal by Löwdin's method, and our own script averages over energy, so counts and shares are approximate.", "A shell's centre is the mean energy of the middle 80% of its filled states, over all its element's atoms, and its marks are the means around their 10% and 90% points. Its count includes its share of the bonds, so a formally empty shell has one too.", "Energies are from the Fermi level, and states are counted down to −12 eV, or −17 for Ba 5p, As 4s and As 4p. A shell may have gaps between its marks, so its centre is a mean and needn't be a level. Weight in a distant band can pull a mark far out, and the centre too.", "Densities of states are of both spins, and are converged to about 5%, except beside narrow peaks and in dips. Those at the Fermi level are averaged over about 0.1 eV, so beside a steep edge they take in its tail.", "The rest of the states lies in shells that aren't named, such as most elements' outer s, or in no orbital, as between the atoms. Most metals' empty p shells aren't projected on, so their neighbours' counts and shares take in part of that weight.", "The empty d shell of Ba is projected on for the shares, and not for the counts.", "The d shell of Ba is wide enough to take in part of the neighbours' states, so its weight at the Fermi level can be too high.", "These states are calculated without spin–orbit coupling, which would split Ba 5p."], "values": {"filled_shells": {"Ba 5p": {"electrons_per_atom": 6.0, "centre_eV": -14.08, "lower_mark_eV": -14.4, "upper_mark_eV": -13.1}, "Cu 3d": {"electrons_per_atom": 9.7, "centre_eV": -3.12, "lower_mark_eV": -4.5, "upper_mark_eV": -1.9}, "As 4s": {"electrons_per_atom": 1.7, "centre_eV": -11.53, "lower_mark_eV": -12.7, "upper_mark_eV": -5.2}, "As 4p": {"electrons_per_atom": 4.3, "centre_eV": -3.75, "lower_mark_eV": -6.4, "upper_mark_eV": -0.7}}, "states_at_the_fermi_level_per_eV_per_atom": 0.29, "mean_states_per_eV_per_atom_in_ranges_from_the_fermi_level": {"−1.5 to 0 eV": 0.5, "−0.3 to 0 eV": 0.33, "0 to 0.3 eV": 0.27, "0 to 1.5 eV": 0.18}, "shares_at_the_fermi_level_percent": {"As 4p": 49, "Cu 3d": 31, "Ba 5d": 7, "As 4s": 2, "the rest": 11}, "states_at_the_fermi_level_per_eV_per_atom_of_its_element": {"Ba 5d": 0.25, "Cu 3d": 0.15, "As 4s": 0.018, "As 4p": 0.47}}, "structure": {"cell": {"a": 10.443, "c": 3.928}, "sites": [["Ba", "2a", 0, 0, 0], ["Cu", "8h", 0.0159, 0.3746, 0], ["Cu", "8h", 0.2156, 0.6693, 0], ["As", "8h", 0.241, 0.427, 0]], "relaxed_in": "r²SCAN", "starting_structure": "a measured one from the Crystallography Open Database"}, "ground_state": {"method": "r²SCAN", "program": "our DFT code", "energy_above_hull_meV_per_atom": 0, "magnetic_order": "none"}, "notes_on_the_results": {"notes": ["Within 1.5 eV of the Fermi level the density of states, per eV and atom and averaged over about 0.1 eV, is highest (0.63) at −1.40 eV. Within 1.5 eV of the Fermi level it is lowest (0.087) at +0.85 eV."]}, "run_times": {"this_property": ["Our DFT code, r²SCAN single point with density of states, 2 runs (13 atoms, 10×10×10 k-mesh, 18×18×18 k-mesh for the density of states): 97 s to 1.9 min each on 16 vCPUs (AMD EPYC).", "Of these, the runs added for the analysis of the shells (methods run: r²SCAN) used 26 vCPU-minutes.", "Of these, the runs added for the analysis of the Fermi level (methods run: r²SCAN) used 30 vCPU-minutes.", "A calculation may also rest on runs that weren't added for it."]}}